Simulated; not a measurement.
{"formula": "SiCCl3F3", "space_group": "C2/m", "property": "band gap", "method": {"name": "HSE06, without phonons or spin–orbit coupling, but for the values that name the coupling", "program": "dft", "known_error": "In our tests on crystals of molecules or rare-gas atoms, HSE06's gap was 2 to 4.6 eV narrower than our G₀W₀'s and 3.8 narrower than one measured band gap, though 0.3 above one edge of absorption."}, "notes": ["Coordinates of k are in the reciprocal axes of the conventional cell."], "structure": {"cell": {"a": 11.59, "b": 9.191, "c": 6.051, "beta": 94}, "sites": [["Si", "4i", 0.1907, 0, 0.1776], ["C", "4i", 0.3541, 0, 0.2601], ["Cl", "4i", 0.1702, 0, 0.8441], ["Cl", "8j", 0.1242, 0.1816, 0.3049], ["F", "4i", 0.3744, 0, 0.483], ["F", "8j", 0.093, 0.3819, 0.8173]], "relaxed_in": "r²SCAN+rVV10", "starting_structure": "a measured one from the Crystallography Open Database"}, "values": {"band_gap_eV": 7.72, "gap_type": "direct", "valence_top_at": "zone-boundary point k = (1, 0, −0.5)", "conduction_bottom_at": "zone-boundary point k = (1, 0, −0.5)", "least_direct_gap_eV": 7.72, "band_gap_with_spin_orbit_eV": 7.72}, "ground_state": {"method": "r²SCAN+rVV10", "program": "dft", "energy_above_hull_meV_per_atom": 336, "band_gap_eV": 6.77, "magnetic_order": "none"}, "notes_on_the_results": {"notes": ["Spin–orbit coupling doesn't change the gap in r²SCAN on this structure, and so is taken not to change HSE06's.", "The remaining notes are on the crystal's structure and ground state.", "Its volume ends 5% smaller than in the measured structure from which it began. The calculation leaves out thermal and zero-point expansion."]}, "run_times": {"this_property": ["HSE06 single point with band energies (16 atoms, 16 k-points, bands at 1 k-point): 6 s on 16 vCPUs (AMD EPYC).", "r²SCAN single point (16 atoms, 30 k-points): 9 s on 4 vCPUs (Intel Xeon).", "r²SCAN single point (16 atoms, 120 k-points): 16 s on 16 vCPUs (Intel Xeon).", "r²SCAN single point with band energies, 2 runs (16 atoms, 30 k-points): 7 s (bands at 40 k-points) and 9 s (bands at 76 k-points) on 16 vCPUs (Intel Xeon).", "r²SCAN single point with band energies (16 atoms, 30 k-points, bands at 30 k-points): 20 s on 4 vCPUs (Intel Xeon).", "r²SCAN+SOC single point with band energies (16 atoms, 30 k-points, with a search for the band edges over many further k-points): 8 s on 16 vCPUs (AMD EPYC).", "Together these used 14 vCPU-minutes.", "Of these, the runs added for a study of the band edges with spin–orbit coupling (methods run: r²SCAN, r²SCAN+SOC) used 13 vCPU-minutes.", "A calculation may also rest on runs that weren't added for it."]}}